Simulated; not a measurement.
{"formula": "SrMg14VO16", "space_group": "Pmmm", "property": "Bader charges", "method": {"name": "r²SCAN+U (U = 1 eV on V), with Bader's analysis of the density", "program": "our DFT code", "known_error": "In our tests on over 100 crystals, our DFT code's and VASP's mean charges of an element differed by 0.01 e in the median, and by about 0.3 e at most, in perchlorates, where our DFT code's match a calculation with all the electrons."}, "notes": ["Sites are numbered by element in the order of the structure's list, and are given only where an element's atoms differ by 0.05 e or more.", "A Bader charge is not an oxidation state: in a salt it's usually smaller, and in an alloy it also counts how the atoms share the space.", "Our own script averages the atoms' charges, and gives any maximum of the density on a bond between two like atoms of a non-metal or metalloid to those atoms.", "The remaining notes are on the crystal's structure and ground state.", "In our tests on oxides, the gap in r²SCAN with a U missed measured ones by 0.5 eV on average, and was about as often too wide as too narrow.", "r²SCAN+U can choose the wrong magnetic order, or give one to a crystal that really has none."], "caution": "The crystal's structure or ground state is in some doubt; see the notes after the results.", "structure": {"cell": {"a": 4.341, "b": 8.545, "c": 8.62}, "sites": [["Sr", "1a", 0, 0, 0], ["Mg", "1e", 0, 0.5, 0], ["Mg", "1g", 0, 0.5, 0.5], ["Mg", "2o", 0.5, 0.2595, 0], ["Mg", "2p", 0.5, 0.2517, 0.5], ["Mg", "2s", 0.5, 0, 0.2583], ["Mg", "2t", 0.5, 0.5, 0.2514], ["Mg", "4u", 0, 0.2556, 0.255], ["V", "1c", 0, 0, 0.5], ["O", "1b", 0.5, 0, 0], ["O", "1d", 0.5, 0, 0.5], ["O", "1f", 0.5, 0.5, 0], ["O", "1h", 0.5, 0.5, 0.5], ["O", "2m", 0, 0.2725, 0], ["O", "2n", 0, 0.2569, 0.5], ["O", "2q", 0, 0, 0.2655], ["O", "2r", 0, 0.5, 0.2548], ["O", "4v", 0.5, 0.25, 0.2507]], "relaxed_in": "r²SCAN+U (U = 1 eV on V)", "starting_structure": "a calculated one from the Materials Project"}, "values": {"mean_charges_e": {"Sr": 1.46, "Mg": 1.74, "V": 1.46, "O": -1.71}, "charges_of_unlike_sites_e": {"O1": -1.63, "O2": -1.66, "O3": -1.74, "O4": -1.74, "O5": -1.7, "O6": -1.7, "O7": -1.64, "O8": -1.74, "O9": -1.75}, "mean_basin_volumes_Å3": {"Sr": 12.8, "Mg": 4.7, "V": 9.3, "O": 14.5}}, "ground_state": {"method": "r²SCAN+U", "program": "our DFT code", "energy_above_hull_meV_per_atom": 112, "magnetic_order": "antiferromagnetic"}, "notes_on_the_results": {"notes": ["The remaining notes are on the crystal's structure and ground state.", "The lowest calculated mixture of competing phases rests on the fitted energy of V, with which that metal's compounds are usually off by 0.1 eV for each of its atoms, and seldom by over 0.3. Alloys and other metal-rich compounds of V are left out in r²SCAN+U, and one of them might lower the mixture."]}, "run_times": {"this_property": ["Our DFT code, r²SCAN+U single point with Bader charges (64 atoms, 81 k-points, spin-polarised): 65 s on 16 vCPUs (AMD EPYC)."]}}